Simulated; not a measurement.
{"formula": "Na3LiTi2O6", "space_group": "C2/m", "property": "refractive index and optical absorption", "method": {"name": "r²SCAN by independent particles, moved to HSE06's gap, without excitons, local fields, phonons or spin–orbit coupling", "program": "dft", "known_error": "In our tests on 54 crystals with direct gaps over 1.2 eV, it missed the refractive index measured below the gap by 3% on average, while Abbe numbers were about a quarter too high, and absorption near the edge was often only half the measured."}, "notes": ["The onsets share the error of HSE06's gap. In our tests on 35 oxides of early transition metals to which it gave over 4 eV, HSE06's gap was always wider than the measured one, mostly an edge of absorption, by 1.0 eV on average.", "Coordinates of k are in the reciprocal axes of the conventional cell.", "The remaining notes are on the crystal's structure and ground state.", "In a wide-gap oxide of Ti, V, Nb, Ta, Mo or W, the gap in r²SCAN is typically 0 to 15% below the measured edge of absorption, by our tests."], "structure": {"cell": {"a": 5.19, "b": 8.983, "c": 5.597, "beta": 108.09}, "sites": [["Na", "2a", 0, 0, 0], ["Na", "4g", 0, 0.342, 0], ["Li", "2d", 0, 0.5, 0.5], ["Ti", "4h", 0, 0.1676, 0.5], ["O", "4i", 0.2072, 0, 0.7014], ["O", "8j", 0.2481, 0.3193, 0.702]], "relaxed_in": "r²SCAN", "starting_structure": "a calculated one from the Alexandria database"}, "values": {"refractive_index_at_long_wavelengths": 1.98, "electronic_permittivity": 3.9, "refractive_index_at_589_nm": 2.03, "refractive_index_at_589_nm_by_polarisation": {"perpendicular to the ab plane": 1.93, "along b": 2.07, "along a": 2.08}, "birefringence_at_long_wavelengths": 0.13, "birefringence_at_589_nm": 0.147, "abbe_number": 26, "onset_of_direct_absorption_at_1_per_μm_eV": 5.05, "onset_above_band_gap_eV": 0.21, "onset_of_direct_absorption_at_10_per_μm_eV": 5.12, "direct_absorption_at_589_nm_per_μm": 0, "efficiency_of_an_ideal_solar_cell_0.5_μm_thick_by_direct_absorption_percent": 0.0}, "ground_state": {"method": "r²SCAN", "program": "dft", "energy_above_hull_meV_per_atom": 0, "magnetic_order": "none"}, "notes_on_the_results": {"notes": ["Every transition is moved up by 1.22 eV, which makes the least direct gap 4.95 eV, as in HSE06. The band gap in HSE06 is 4.84 eV, and without phonons nothing is absorbed between the two.", "The transition across r²SCAN's least direct gap, at the zone-boundary point k = (0, 1, 0), is forbidden or nearly so: its Kane energy 2|p|²/m is under 0.01 eV. The first transition at that point whose mean Kane energy is 1 eV or more lies 0.83 eV higher.", "Some polarisation reaches 1 per μm at 5.03 eV, and at 5.12 eV all of them do, a spread of 0.08 eV. The first polarisation lies at 5° from a and the last nearly perpendicular to the ab plane, 88° apart.", "Up to 12 eV, the mean ε₂, smoothed by 0.1 eV, has peaks of 6.4 at 5.9 eV, 9.7 at 8.4 eV and 2.5 at 10.8 eV."]}, "run_times": {"this_property": ["HSE06 single point with band energies (12 atoms, 45 k-points, bands at 5 k-points): 12 s on 16 vCPUs (Intel Xeon).", "r²SCAN single point with independent-particle optics (12 atoms, 160 k-points, 80-point k-mesh for the optics, 86 bands, k·p interpolation between the k-points): 46 s on 4 vCPUs (Intel Xeon).", "r²SCAN single point with independent-particle optics (12 atoms, 160 k-points, 1 k-point for the optics, 30 empty bands): 16 s on 4 vCPUs (Intel Xeon).", "Together these used 7.3 vCPU-minutes."]}}